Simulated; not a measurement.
{"formula": "Mg4CdS5", "space_group": "I-4m2", "property": "point defect", "of": {"defect": "Mg on Cd's site"}, "method": {"name": "r²SCAN supercell at one k-point, searched from several starting structures in PBEsol, corrected for its size, and set against HSE06's band edges", "program": "VASP 6.6.1, with our DFT code for the band edges and the permittivity, and pydefect 0.10.1 for the correction", "known_error": "This sort of defect wasn't checked systematically, but donors' levels deeper than 0.1 eV were 0.4 eV from measured ones on average, and anion vacancies' 0.6 eV, and localised holes were up to 0.8 eV too deep; formation energies were 0.5 eV off for Schottky and Frenkel pairs, nearly all in halides, and a like calculation of neutral oxygen vacancies was 0.8 eV off."}, "notes": ["Charges from +2 to −2 were calculated, in a supercell of 90 atoms whose images lie 12.1 Å apart. There, at one mean-value k-point, away from Γ, VASP relaxed 14 defect structures with PBEsol, and then, with r²SCAN, the best at each charge that the defect held. A relaxation stops, often at its first step in the second functional, once it is predicted to gain under 4 meV more in the first or 8 meV in the second, and that gain is counted. One that runs out of steps may have up to 50 meV left. The size correction (after Kumagai and Oba) uses a static permittivity of 6.7 to 6.8 by axis.", "The remaining notes are on the crystal's structure and ground state.", "The gap in r²SCAN is typically 20 to 30% too narrow, by our tests."], "caution": "Some of these results are doubtful; see the notes after them.", "values": {"host_band_gap_eV": 3.74, "stable_charges": [1, 0], "transition_levels": [{"charges": "+1/0", "above_valence_band_eV": 0.04, "below_conduction_band_eV": 3.7, "kind": "hole localised at the defect"}], "formation_energy_with_fermi_level_at_valence_band_top_eV": {"+2": 0.28, "+1": -0.03, "0": 0.0}, "formation_energy_with_fermi_level_in_mid_gap_eV": 0.0, "growth_for_these_energies": {"favours_the_defect": "most", "chemical_potentials_from_elements_at_0_K_eV": {"Mg": -1.74, "Cd": 0.0}, "in_equilibrium_with": ["the phases into which the crystal would decompose, in its place", "solid CdS from the Materials Project", "solid MgS from the Materials Project"]}, "unpaired_electrons": {"+1": 1, "0": 0}}, "structure": {"cell": {"a": 4.037, "c": 28.479}, "sites": [["Mg", "4e", 0, 0, 0.2009], ["Mg", "4e", 0, 0, 0.3974], ["Cd", "2a", 0, 0, 0], ["S", "2c", 0, 0.5, 0.25], ["S", "4f", 0, 0.5, 0.054], ["S", "4f", 0, 0.5, 0.6518]], "relaxed_in": "r²SCAN", "starting_structure": "a calculated one, made by putting other elements into a structure from the Materials Project or the Crystallography Open Database and relaxing it with the learned potential PET-OMat"}, "ground_state": {"method": "r²SCAN", "program": "our DFT code", "energy_above_hull_meV_per_atom": 27, "magnetic_order": "none"}, "notes_on_the_results": {"notes": ["Aligned by the mean electrostatic potential, HSE06's valence-band top lies 0.43 eV below r²SCAN's, and its conduction-band bottom 0.06 eV above r²SCAN's, whose gap is 3.25 eV with the supercell's settings. Unless it is said below, a deep level stays put while those edges move, so its depth changes by that edge's shift.", "At the level (+1/0) the hole is localised on a single S (one with 1 Cd and 3 Mg neighbours). Its energy is taken from the orbital that it empties, in the distorted cell with that orbital filled, since r²SCAN would spread it out, and moves with the valence-band top from r²SCAN to HSE06.", "At a charge of 0, it has 4 S at 2.47 Å, where Cd had 4 S at 2.54 Å. At a charge of +1 the defect has the localised hole. 72% of its orbital is on one S, with 7% on another S nearby. The first S's 3 bonds to Mg, of 2.46 Å, lengthen by 0.06 Å, and its bond to Cd, of 2.55 Å, lengthens by 0.78 Å. The S moves 0.35 Å relative to those neighbours.", "At a charge of +2 it or the atoms near it can rearrange, but the best such structure that was found misses being stable by 0.32 eV where it comes nearest: it has 4 S at 2.34 to 2.49 Å, where Cd had 4 S at 2.54 Å, and lies 0.4 Å off the site, and 2 S atoms have moved 1.0 Å off their sites, and two S have formed a bond of 2.14 Å.", "These energies put the crystal 27 meV per atom above its competing phases of other formulas, which is within the functional's error, so it is taken as level with them, which narrows the chemical potentials' range or fixes them.", "These further numbers aren't settled. The distortion that traps the hole costs 1.04 eV, so that its light would peak at 2.66 eV.", "With the Fermi level less than 0.03 eV above the valence-band top its energy is below zero, so it would form until it had pushed the Fermi level back.", "The level (+1/0) lies so near the valence-band top that the charge +1 may not be stable. An electron that might trap itself beside it wasn't sought. Only the nearest neighbours are listed, so longer bonds may be left out. HSE06 often makes so wide a gap too narrow, by a few tenths of an eV or, in the widest, by over 2 eV, so levels may lie further from one edge or both than is given, and one just inside the true gap may be missed. The edges' error also passes into the formation energies of charged states, and of those with a shallow or localised carrier.", "The remaining notes are on the crystal's structure and ground state.", "Another structure of this formula, one from Alexandria in space group P3m1, lies 6 meV per atom below the crystal."]}, "run_times": {"this_property": ["Our DFT code, r²SCAN single point (10 atoms, 49 k-points): 7 s on 4 vCPUs (AMD EPYC).", "Our DFT code, HSE06 single point (10 atoms, 25 k-points): 17 s on 16 vCPUs (AMD EPYC).", "Our DFT code, r²SCAN single point with band energies (10 atoms, 81 k-points, bands at 4 k-points): 8 s on 4 vCPUs (AMD EPYC).", "Our DFT code, r²SCAN DFPT Γ-point phonons, permittivity and Born charges with their ground state (10 atoms, 49 k-points, further k-points of its own for the field's response): 24 s on 16 vCPUs (AMD EPYC).", "pydefect, finite-size charge corrections, 16 runs: 2 to 5 s each on 4 vCPUs, summing to 53 s.", "Its runs, timed or not, include those on the perfect crystal, and any on an element, but not those behind its hull of competing phases."]}}